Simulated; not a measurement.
{"formula": "Y2Pd5In", "space_group": "I4mm", "property": "optical response and colour of a metal", "method": {"name": "r²SCAN", "program": "dft", "known_error": "In our tests on 21 metals, its reflectance near 633 nm missed the measured one by 4 percentage points in the median, but by 19 to 28 in copper, TiN and AuAl₂, and in an earlier test by 38 in VN."}, "notes": ["The spectrum is that of independent particles, without local fields or spin–orbit coupling. The free electrons' damping isn't calculated, but taken as 0.1 eV. The transitions between bands are smeared by 0.1 eV, and their lifetimes, which would smooth peaks and dips, are left out.", "A reflectance is a flat surface's at normal incidence, and the colour is that of its mirror reflection in daylight. They and ε are means over polarisations. The film is free-standing and has that mean ε, and the sunlight is AM1.5G. The sphere is far smaller than the wavelength, and a value for a range is a mean over photon energy. The dip is the lowest clear local minimum from 390 to 750 nm, and its place is only rough.", "The lowest plasmon is taken as the first energy at which ε₁ rises through zero with an ε₂ under 2, or under 5 if that zero is sharp. The strongest peak of energy loss can lie far higher. Over 8 eV ε₁ often grazes zero, so the plasmon can be many eV wide, and another zero could have counted. Its energy hasn't been tested against measurement."], "structure": {"cell": {"a": 6.331, "c": 7.353}, "sites": [["Y", "4b", 0, 0.5, 0], ["Pd", "2a", 0, 0, 0.0183], ["Pd", "8c", 0.2218, 0.2218, 0.7403], ["In", "2a", 0, 0, 0.4094]], "relaxed_in": "r²SCAN", "starting_structure": "a calculated one from the Alexandria database"}, "values": {"unscreened_plasma_energy_of_free_electrons_eV": 3.36, "least_unscreened_plasma_energy_over_polarisations_eV": 3.28, "polarisation_of_plasmon_and_onset": "none, as they are those of the mean ε", "lowest_plasmon_eV": 10.95, "interband_onset_eV": null, "reflectance_percent": {"450 nm": 51, "550 nm": 49, "633 nm": 51, "650 nm": 53}, "permittivity_at_633_nm": {"ε1": -2.0, "ε2": 16}, "dip_in_reflectance": {"wavelength_nm": 540, "reflectance_percent": 48}, "interband_ε2": {"0.5 eV": 52, "0.75 eV": 77, "1 eV": 44, "1.25 eV": 34, "1.5 eV": 25, "2 eV": 16, "3 eV": 12, "5 eV": 7.5}, "plasmonic_quality_−ε1/ε2_at_633_nm": 0.13, "colour_CIELAB": {"L*": 76, "a*": 1, "b*": -1, "C*": 1}, "sunlight_absorbed_by_an_opaque_piece_percent": 41, "daylight_through_a_10_nm_film_percent": 28, "width_of_hyperbolic_range_eV": 0.0, "absorption_of_a_small_sphere_in_water_um2_per_um3": {"400 to 700 nm": 18, "700 to 1350 nm": 5.1}, "mean_interband_ε2_from_800_to_2500_nm": 48}, "ground_state": {"method": "r²SCAN", "program": "dft", "energy_above_hull_meV_per_atom": 95, "magnetic_order": "none"}, "notes_on_the_results": {"notes": ["The free electrons' plasma energy is 3.36 eV (3.3 across c and 3.5 along c). The mean ε₁ first rises through zero at 0.37 eV, but with an ε₂ of 50 that is too damped to count as a plasmon. The lowest zero that is sharp, or has little loss, is the plasmon at 10.95 eV.", "Up to 8 eV, the mean ε₂ of the transitions between bands has a local peak of 80 at 0.7 eV. It is already over 1 at 0.3 eV, the lowest energy that is looked at, so no onset is given. A clear window, in which it stays under 1 just above the plasmon, is looked for only where the plasmon lies under 5 eV.", "At 633 nm, by axis, ε is −0.47 + 13i across c and −5.0 + 21i along c. Depending on the polarisation, it reflects 48% across c and 59% along c, a contrast of 12 points by the unrounded values.", "The absorption of a small sphere of it in water has no strong, clear peak between 0.5 and 5 eV, but rises to 68 μm² per μm³ by 5 eV. The sphere's plasmon needs ε₁ near −3.5 and a small ε₂.", "From 3.60 eV to 4.15 eV, ε₁ is negative for one polarisation and positive for another, and that is the widest of several such stretches. But to count as hyperbolic it has to be larger in size than ε₂ in both, and no such range is 0.05 eV wide. Within that stretch it comes nearest at 4.00 eV, where ε is 0.63 + 9.8i across c and −2.4 + 9.0i along c."]}, "run_times": {"this_property": ["r²SCAN single point with independent-particle optics (8 atoms, 384 k-points, 192-point k-mesh for the optics, 143 bands, k·p interpolation between the k-points): 2.5 min on 4 vCPUs (Intel Xeon)."]}}